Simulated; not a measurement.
{"formula": "C14H16N2O5S", "space_group": "P-1", "property": "refractive index and optical absorption", "method": {"name": "r²SCAN+rVV10 by independent particles, moved to HSE06's gap, without excitons, local fields, phonons or spin–orbit coupling", "program": "dft", "known_error": "In our tests on three crystals of molecules or rare-gas atoms the refractive index was 6 to 9% too high, partly because their relaxed cells are denser than the measured ones."}, "notes": ["Local fields, which are strong in a molecule or a molecular ion, would lower the index most along its bonds, and can halve the birefringence, though they hardly changed a carbonate's.", "The onsets rest on HSE06's gap, which is too narrow in such crystals, and leave out excitons, which lower a real edge and so take back much of that error, or reverse it. In our two tests, that gap lay 0.3 and 0.4 eV above the measured edge of absorption.", "The remaining notes are on the crystal's structure and ground state.", "In a crystal of molecules, the gap in r²SCAN+rVV10 was typically 35 to 45% narrower than by G₀W₀ in our tests."], "structure": {"cell": {"a": 6.72, "b": 10.17, "c": 10.719, "alpha": 77.41, "beta": 86.84, "gamma": 89.22}, "sites": [["C", "2i", 0.0177, 0.3307, 0.3905], ["C", "2i", 0.1656, 0.289, 0.0106], ["C", "2i", 0.1854, 0.5717, 0.2556], ["C", "2i", 0.18, 0.9967, 0.7321], ["C", "2i", 0.2185, 0.1308, 0.6796], ["C", "2i", 0.284, 0.6827, 0.1791], ["C", "2i", 0.2858, 0.4501, 0.2651], ["C", "2i", 0.2883, 0.9118, 0.0745], ["C", "2i", 0.3319, 0.9003, 0.7332], ["C", "2i", 0.4072, 0.1719, 0.6241], ["C", "2i", 0.4434, 0.3147, 0.5688], ["C", "2i", 0.4429, 0.9249, 0.3767], ["C", "2i", 0.4542, 0.4451, 0.86], ["C", "2i", 0.4785, 0.0591, 0.3219], ["H", "2i", 0.0193, 0.3846, 0.468], ["H", "2i", 0.0173, 0.7749, 0.5711], ["H", "2i", 0.0185, 0.2902, 0.0587], ["H", "2i", 0.0386, 0.5811, 0.299], ["H", "2i", 0.0336, 0.9635, 0.7737], ["H", "2i", 0.0905, 0.6257, 0.6788], ["H", "2i", 0.1022, 0.2051, 0.6809], ["H", "2i", 0.1647, 0.2262, 0.9403], ["H", "2i", 0.1853, 0.9961, 0.068], ["H", "2i", 0.277, 0.2528, 0.0803], ["H", "2i", 0.2969, 0.8937, 0.42], ["H", "2i", 0.3147, 0.886, 0.9816], ["H", "2i", 0.37, 0.5581, 0.5312], ["H", "2i", 0.3979, 0.7069, 0.7821], ["H", "2i", 0.3626, 0.1341, 0.3224], ["H", "2i", 0.4289, 0.9356, 0.1105], ["O", "2i", 0.1914, 0.8018, 0.1631], ["O", "2i", 0.213, 0.3316, 0.329], ["O", "2i", 0.2878, 0.773, 0.7901], ["O", "2i", 0.3237, 0.4043, 0.5849], ["O", "2i", 0.3871, 0.659, 0.4993], ["N", "2i", 0.4627, 0.6763, 0.1215], ["N", "2i", 0.467, 0.4402, 0.209], ["S", "2i", 0.2175, 0.4609, 0.9316]], "relaxed_in": "r²SCAN+rVV10", "starting_structure": "a measured one from the Crystallography Open Database"}, "values": {"refractive_index_at_long_wavelengths": 1.76, "electronic_permittivity": 3.1, "refractive_index_at_589_nm": 1.81, "refractive_index_at_589_nm_by_polarisation": {"at 24° from c": 1.51, "at 29° from a": 1.89, "at 30° from b": 2.0}, "birefringence_at_long_wavelengths": 0.429, "birefringence_at_589_nm": 0.492, "abbe_number": 20, "onset_of_direct_absorption_at_1_per_μm_eV": 4.13, "onset_above_band_gap_eV": 0.19, "onset_of_direct_absorption_at_10_per_μm_eV": 4.3, "direct_absorption_at_589_nm_per_μm": 0, "efficiency_of_an_ideal_solar_cell_0.5_μm_thick_by_direct_absorption_percent": 0.0}, "ground_state": {"method": "r²SCAN+rVV10", "program": "dft", "energy_above_hull_meV_per_atom": 204, "magnetic_order": "none"}, "notes_on_the_results": {"notes": ["Every transition is moved up by 0.78 eV, which makes the least direct gap 4.01 eV, as in HSE06. The band gap in HSE06 is 3.94 eV, and without phonons nothing is absorbed between the two.", "The transition across r²SCAN+rVV10's least direct gap, at Γ, is weak: its Kane energy 2|p|²/m is 0.09 eV, as a mean over polarisations. The first transition at that point whose mean Kane energy is 1 eV or more lies 0.39 eV higher.", "Some polarisation reaches 1 per μm at 4.01 eV, and at 4.55 eV all of them do, a spread of 0.54 eV. The first polarisation lies at 34° from a and the last at 22° from c, 87° apart. In between, the strongest absorption falls back to 1.0 per μm, at 4.09 eV.", "Up to 11 eV, the mean ε₂, smoothed by 0.1 eV, has 6 peaks, of which the lowest in energy and the most prominent are 4.1 at 4.6 eV, 2.7 at 5.1 eV, 4.2 at 6.3 eV and 1.5 at 8.0 eV."]}, "run_times": {"this_property": ["HSE06 single point with band energies (76 atoms, 8 k-points, bands at 4 k-points): 48 s on 32 vCPUs (Intel Xeon).", "r²SCAN+rVV10 single point with independent-particle optics (76 atoms, 30 k-points, 295 bands, k·p interpolation between the k-points): 2.3 min on 16 vCPUs (Intel Xeon).", "r²SCAN+rVV10 single point with independent-particle optics (76 atoms, 30 k-points, 1 k-point for the optics, 105 empty bands): 51 s on 16 vCPUs (Intel Xeon).", "Together these used 77 vCPU-minutes."]}}